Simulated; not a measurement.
{"formula": "KNaLaNbO5", "space_group": "P4/nmm", "property": "point defect", "of": {"defect": "K on Na's site"}, "method": {"name": "r²SCAN supercell at one k-point, searched from several starting structures in PBEsol, relaxed in VASP, given its energies by single points in our DFT code, corrected for its size, and set against HSE06's band edges", "program": "VASP 6.6.1 for the supercells' structures, with our DFT code for their energies, our DFT code for the band edges and the permittivity, and pydefect 0.10.1 for the correction", "known_error": "This sort of defect wasn't checked systematically, but donors' levels deeper than 0.1 eV were 0.4 eV from measured ones on average, and anion vacancies' 0.6 eV; formation energies were 0.5 eV off for Schottky and Frenkel pairs, nearly all in halides, and a like calculation of neutral oxygen vacancies was 0.8 eV off. All those tests but the oxygen vacancies' had VASP's energies for the supercells, and not our DFT code's. The cells weren't relaxed again in our DFT code, which would usually change the energies only slightly."}, "notes": ["Charges from +2 to −2 were calculated, in a supercell of 72 atoms whose images lie 11.6 Å apart. There, at one mean-value k-point, away from Γ, VASP relaxed 17 defect structures with PBEsol, and then, with r²SCAN, the best at each charge that the defect held. A relaxation stops, often at its first step in the second functional, once it is predicted to gain under 4 meV more in the first or 8 meV in the second, and that gain is counted. One that runs out of steps may have up to 50 meV left. The size correction (after Kumagai and Oba) uses a static permittivity of 13.7 to 13.9 by axis.", "O₂ is taken as no richer than at 1000 K and 1 bar, and all else is at 0 K.", "An electron that might trap itself beside it wasn't sought. This K has no valence electron left to give once the defect's charge is 0, so at +2 the further holes are on the host's atoms. Only the nearest neighbours are listed, so longer bonds may be left out. In such a compound of Nb, HSE06's gap may be too wide as well as too narrow, and the levels' depths err with it. The edges' error also passes into the formation energies of charged states, and of those with a shallow or localised carrier.", "The remaining notes are on the crystal's structure and ground state.", "In a wide-gap oxide of Ti, V, Nb, Ta, Mo or W, the gap in r²SCAN is typically 0 to 15% below the measured edge of absorption, by our tests."], "caution": "Some of these results are doubtful; see the notes after them.", "values": {"host_band_gap_eV": 5.07, "stable_charges": [0], "further_charges_may_be_stable": true, "transition_levels": [], "formation_energy_with_fermi_level_at_valence_band_top_eV": {"0": 0.46}, "formation_energy_with_fermi_level_in_mid_gap_eV": 0.46, "growth_for_these_energies": {"favours_the_defect": "most", "chemical_potentials_from_elements_at_0_K_eV": {"K": -2.08, "Na": -2.41}, "in_equilibrium_with": ["solid K₃NbO₄ (structure by analogy)", "solid KLa₂NbO₆ from the Materials Project"]}, "opposite_growth": {"chemical_potentials_from_elements_at_0_K_eV": {"K": -2.49, "Na": -2.24}, "in_equilibrium_with": ["solid Na₃NbO₄ from the Materials Project", "solid La₃NbO₇ from the Materials Project"], "adds_to_formation_energy_eV": 0.58}}, "structure": {"origin_choice": 2, "cell": {"a": 5.796, "c": 8.271}, "sites": [["K", "2a", 0.75, 0.25, 0], ["Na", "2c", 0.25, 0.25, 0.2413], ["La", "2b", 0.75, 0.25, 0.5], ["Nb", "2c", 0.25, 0.25, 0.747], ["O", "2c", 0.25, 0.25, 0.9686], ["O", "8j", 0.0216, 0.0216, 0.6762]], "relaxed_in": "r²SCAN", "starting_structure": "a measured one from the Crystallography Open Database"}, "ground_state": {"method": "r²SCAN", "program": "our DFT code", "energy_above_hull_meV_per_atom": 0, "magnetic_order": "none"}, "notes_on_the_results": {"notes": ["Aligned by the mean electrostatic potential, HSE06's valence-band top lies 0.71 eV below r²SCAN's, and its conduction-band bottom 0.31 eV above r²SCAN's, whose gap is 4.05 eV with the supercell's settings. Unless it is said below, a deep level stays put while those edges move, so its depth changes by that edge's shift.", "The formation energies and levels are from single points in our DFT code with r²SCAN, at the same k-point, on the structures that VASP relaxed: the perfect cell's and the defect's at charges of +2, +1 and 0, and also as the trapped hole distorts it. The elements' energies are our DFT code's too, as the chemical potentials are. The structures, the spins, the orbitals that decide which states count and the relaxation that follows a capture are VASP's. So are r²SCAN's own gap and band edges above, and the energy by which the perfect crystal traps a carrier, which therefore compares only roughly with the energies here.", "The charges' crossing (+2/0) lies 0.74 eV above the valence-band top.", "At a charge of 0, it has 5 O at 2.37 to 2.48 Å, where Na had 5 O at 2.25 to 2.33 Å. At a charge of +2, it has 6 O at 2.50 to 2.98 Å, where Na had 5 O at 2.25 to 2.33 Å, and lies 0.5 Å off the site, and 2 O atoms have moved 1.3 to 1.7 Å off their sites, and two O have formed a bond of 1.51 Å. At a charge of +1 the defect has the localised hole. It is shared by two O, which close from 2.69 to 2.33 Å and hold 44% of its orbital each.", "The following capture's numbers are only for information, and aren't settled, since the energy of one of its two charges isn't. At a charge of +1 the defect can capture an electron from the conduction-band bottom, which frees 4.12 eV. The atoms then move, by 5.1 amu^½ Å in mass-weighted distance, and give 1.61 eV to phonons, so the emission peaks at 2.51 eV. Of that relaxation, 0.38 eV is the correction for the cell's size, mostly for the ions' polarisation beyond it. The motion and its forces are only those within the cell. By the forces that set off that motion, the phonons' mean energy is 48 meV, and so the Huang–Rhys factor is 33. That makes the band 0.66 eV wide at half its height in the cold, and 0.77 eV at 300 K. The two states' parabolas cross 0.97 eV up, which is the classical barrier to capture without light. Any error in HSE06's gap passes into these energies.", "Much of the conduction-band bottom lies on La, whose 4f levels r²SCAN misplaces, so the defect's levels are less sure than usual.", "A hole traps itself beside it by 0.90 eV, and in the perfect crystal by 0.96 eV, both by VASP, so the defect hardly binds it, and the energy and levels at a charge of +1 aren't counted. Whether a charge more positive than 0 is stable isn't known, since that turns on an energy that this method can't give.", "These numbers aren't settled, and are only for information. With the Fermi level at the valence-band top, the formation energy came out at −1.03 eV at a charge of +2 and −0.49 eV at +1. A localised carrier's energy is from an orbital of the distorted cell without it, and moves with its band edge from r²SCAN to HSE06. Counted from the valence-band top, the runs put the level (+2/+1) at 0.54 eV and the level (+1/0) at 0.95 eV."]}, "run_times": {"this_property": ["Our DFT code, r²SCAN single point, 6 runs: from 7 s (18 atoms, 36 k-points) to 61 s (72 atoms, 1 k-point, spin-polarised, charged cell) on 4 vCPUs (Intel Xeon), summing to 2.8 min.", "Our DFT code, HSE06 single point (18 atoms, 32 k-points): 42 s on 16 vCPUs (AMD EPYC).", "Our DFT code, r²SCAN single point with band energies (18 atoms, 64 k-points, bands at 4 k-points): 12 s on 4 vCPUs (AMD EPYC).", "Our DFT code, r²SCAN DFPT Γ-point phonons, permittivity and Born charges with their ground state (18 atoms, 36 k-points, further k-points of its own for the field's response): 37 s on 16 vCPUs (AMD EPYC).", "pydefect, finite-size charge corrections, 18 runs: 2 to 4 s each on 4 vCPUs, summing to 44 s.", "Our DFT code, r²SCAN single point with band energies (18 atoms, 64 k-points, bands at 14 k-points): 20 s on 4 vCPUs (Intel Xeon).", "Its runs, timed or not, include those on the perfect crystal, and any on an element, but not those behind its hull of competing phases."]}}